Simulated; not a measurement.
{"material": "amorphous SiO₂/largely crystalline HfO₂ with an oxide layer of 50% Dy and 50% W", "family": "dipole layers between amorphous silica and largely crystalline hafnia", "design": {"dopant": "Dy", "codopant": "W", "share": 50}, "added_cations_1e14_per_cm2": {"Dy": 3.63, "W": 3.63}, "method": "Learned potentials made this structure. NEP89 quenched the two films, and PET-MAD relaxed them, and then, with every mass set to 25 u, melted the middle of the stack at 5000 K, held it at 3200 K for 4.5 ps, cooled it to 1400 K in 9 ps and then to 100 K, and relaxed it. r²SCAN in our DFT code at 500 eV (PAW, Γ point, dipole correction) then relaxed it for up to 12 steps, towards 0.12 eV/Å. Atoms tagged 0 stayed where the potentials put them, and those tagged 2 moved as one body. The undoped stacks' and crystalline oxides' values were calculated beforehand in our DFT code, with the same PAW files. A threshold shift is the vacuum step of a blank, which is the same stack with a layer of HfO₂, less this stack's. The learned potential is poor for open 4f shells, so it melted Y in place of Dy, and only the DFT relaxation tells the two apart. There Dy is trivalent, with its 4f electrons held in the core, so their levels are left out of the gap.", "check_against_measurements": "This method missed its check: for six elements, differences between mean shifts were 0.32 V off, where 0.25 was allowed and predicting no change gives 0.44. That supports a large change's direction, and not its size. The other quantities are unchecked. Measured with Dy alone, in other stacks: about −0.25 V from a 1 nm cap, of which an unknown share reached the interface (Van Elshocht et al., Journal of Vacuum Science and Technology B 27, 209, 2009). No measured shift was compared for W.", "limits": "There is no silicon channel, gate metal or fixed charge, and the layer was put at the interface by hand. The potentials have no explicit long-range electrostatics. PET-MAD's energies favour large dipoles more than r²SCAN's do, so it probably exaggerates differences between layers. The slab's free faces can set its gap. The melt's height is fixed by an assumed volume for each oxide, which the added thickness mostly repeats.", "note": "This is one small glass. Its step scatters from glass to glass by 0.6 to 1.2 V, depending on the layer, so only the mean of many is a prediction. A state's shares are as our DFT code divides it among the atoms, and another division would give other shares.", "caution": "Some of these results are doubtful; see the notes after them.", "zero_of_the_shifts": "The blank only adds HfO₂ to HfO₂, which should shift nothing, yet its vacuum step lies 0.26 ± 0.05 V from that of the stack with no layer, for an unknown cause. So the zero of these shifts is unsure by about that much, and those from the blank were mostly more negative than the measured ones.", "threshold_shift_of_all_cells_V": {"mean": -0.297, "standard_error": 0.073, "cells": 128, "mean_from_the_stack_with_no_layer": -0.032}, "r2SCAN": {"vacuum_step_hafnia_less_silica_eV": 0.074, "slab_gap_eV": 3.429, "highest_filled_state_shares": {"O": 0.94, "Si": 0.0, "Hf": 0.0, "Dy": 0.05, "W": 0.01}, "lowest_empty_state_shares": {"O": 0.38, "Si": 0.01, "Hf": 0.04, "Dy": 0.01, "W": 0.56}, "threshold_shift_V": -1.426, "largest_force_left_eV_per_angstrom": 0.281, "dopants": {"Dy": {"effective_coordination_number": 4.53, "oxygen_bond_angstrom": 2.217, "share_of_its_oxygens_on_Si": 0.41, "share_of_its_oxygens_on_Hf": 0.0}, "W": {"effective_coordination_number": 4.13, "oxygen_bond_angstrom": 1.802, "share_of_its_oxygens_on_Si": 0.06, "share_of_its_oxygens_on_Hf": 0.41}}, "Si_O_Si_bridges": 45, "oxygens_on_one_Si": 6, "O_O_bonds": 0}, "structure_from_the_learned_potentials": {"cell_angstrom": [10.5, 10.5, 30.0], "elements": "O O O O Si O O Si O Si O Si O O O O O Si Si O O Si Si Si O Si O O O Si O O O Si Si O O O Si O Si O O Si O Si O O Si O O O O O Si O O O O O O Si O Si Si O O O Si O O Si O O Hf O O O O O Hf O Hf Hf O O O Hf Hf O Hf Hf O O Hf Hf O O O O O O O O O Hf O O Hf Hf O O O O O O O Hf O O O Hf Hf Hf O Hf Hf O O O Hf O O O Hf O O O Hf O Hf O Hf O O Dy W O O O W Dy O O W W O O O O O O O O O Dy Dy O O O", "tags": "11101010110011101010101001111111010100000111000000000001100111001111000111221212221211212222211111112212122121221211212111211122221221122111212211111111111111111111111111", "positions_angstrom": [[2.519, 5.778, 11.559], [4.766, 4.873, 11.91], [7.229, 2.214, 12.391], [5.884, 2.443, 5.603], [8.516, 1.598, 13.266], [0.564, 1.267, 5.518], [5.816, 3.023, 10.248], [8.22, 1.629, 8.403], [8.863, 5.995, 9.381], [3.883, 5.479, 10.69], [4.979, 0.571, 7.368], [3.121, 4.092, 7.786], [7.762, 8.276, 9.779], [0.543, 9.338, 9.829], [7.394, 6.676, 17.084], [8.508, 2.124, 5.364], [9.208, 9.318, 11.689], [9.2, 8.319, 5.98], [1.546, 8.32, 9.073], [8.0, 7.351, 5.374], [5.45, 0.549, 10.101], [5.835, 0.018, 8.622], [7.938, 8.38, 11.388], [1.862, 1.843, 8.88], [3.276, 1.653, 5.734], [4.399, 7.925, 9.09], [8.284, 2.091, 9.938], [3.43, 4.81, 9.265], [10.419, 5.386, 11.432], [1.121, 6.451, 11.189], [7.89, 4.392, 11.223], [1.177, 6.831, 9.616], [7.012, 6.582, 7.651], [8.904, 5.59, 10.935], [3.934, 6.487, 6.273], [3.054, 8.714, 9.527], [9.583, 1.3, 7.6], [5.411, 6.386, 5.578], [4.66, 1.943, 6.553], [0.157, 7.94, 5.331], [6.974, 6.236, 6.05], [7.988, 0.216, 13.788], [3.263, 1.944, 9.737], [7.288, 2.922, 10.921], [1.915, 0.639, 7.789], [9.534, 1.0, 5.996], [1.792, 3.168, 7.918], [2.84, 7.321, 5.414], [8.152, 7.243, 8.612], [7.395, 0.229, 8.215], [2.162, 9.77, 5.528], [4.149, 7.168, 7.714], [7.429, 4.682, 5.732], [3.195, 5.057, 6.498], [1.643, 8.293, 5.911], [1.68, 2.671, 12.378], [4.73, 6.853, 10.291], [9.048, 9.944, 5.729], [7.467, 2.858, 7.645], [4.461, 1.839, 12.15], [9.708, 1.804, 12.195], [4.644, 1.902, 10.572], [4.41, 3.12, 7.642], [1.981, 0.748, 6.143], [0.723, 1.638, 11.685], [0.739, 1.717, 10.038], [5.569, 8.942, 8.74], [1.054, 0.034, 12.141], [7.337, 3.072, 6.037], [9.196, 7.953, 7.583], [1.437, 8.235, 7.508], [0.3, 9.272, 11.434], [3.632, 2.638, 17.15], [0.396, 8.669, 21.033], [2.175, 0.526, 24.241], [0.422, 6.924, 24.665], [7.449, 3.697, 17.033], [2.178, 9.773, 22.657], [7.429, 0.598, 20.027], [5.676, 9.78, 22.653], [9.174, 0.527, 24.239], [5.675, 7.253, 22.854], [9.09, 9.891, 20.529], [5.675, 0.53, 24.238], [9.28, 6.07, 18.996], [0.148, 0.638, 20.304], [5.675, 2.003, 22.848], [7.294, 2.28, 18.798], [7.426, 8.367, 23.137], [7.426, 4.484, 24.61], [5.675, 5.779, 24.242], [0.427, 3.112, 23.139], [3.926, 4.484, 24.614], [0.443, 3.373, 20.981], [7.429, 7.229, 19.166], [0.594, 2.299, 19.197], [4.902, 7.128, 14.433], [7.462, 5.903, 20.725], [5.111, 5.09, 16.239], [5.709, 8.624, 18.987], [0.425, 4.482, 24.61], [9.176, 7.248, 22.844], [3.901, 3.403, 20.995], [7.428, 6.927, 24.664], [7.41, 8.618, 21.005], [7.426, 3.116, 23.136], [2.175, 7.245, 22.851], [5.649, 6.137, 19.019], [3.924, 8.365, 23.141], [9.146, 4.663, 20.522], [7.426, 9.734, 24.612], [0.424, 9.732, 24.608], [7.408, 3.366, 20.937], [2.175, 1.995, 22.849], [5.506, 1.163, 17.965], [4.145, 0.66, 20.451], [3.923, 6.925, 24.669], [5.682, 4.788, 20.564], [9.176, 1.998, 22.85], [0.38, 5.912, 20.947], [3.919, 5.949, 20.783], [2.177, 4.863, 20.599], [3.925, 3.116, 23.139], [3.904, 7.327, 19.225], [3.922, 8.665, 20.948], [2.208, 10.057, 20.421], [2.175, 5.776, 24.242], [5.675, 4.531, 22.655], [3.924, 1.675, 24.665], [3.926, 9.734, 24.614], [3.868, 2.291, 19.185], [7.424, 1.677, 24.663], [9.173, 9.776, 22.654], [2.066, 6.224, 19.07], [5.702, 9.886, 20.487], [9.176, 4.525, 22.653], [0.425, 1.674, 24.668], [3.711, 7.077, 17.166], [0.397, 7.308, 19.489], [2.098, 8.677, 19.062], [9.175, 5.778, 24.236], [9.164, 3.105, 19.096], [0.426, 8.362, 23.136], [2.177, 4.524, 22.658], [2.238, 7.784, 14.97], [5.773, 0.172, 13.15], [3.495, 6.635, 15.444], [2.175, 3.549, 19.081], [3.676, 10.141, 16.395], [6.6, 8.638, 12.199], [4.448, 1.243, 16.322], [6.109, 6.414, 12.854], [7.218, 5.35, 14.47], [3.141, 1.64, 14.846], [6.845, 5.188, 16.237], [9.627, 1.458, 16.072], [8.248, 6.798, 11.841], [0.065, 0.111, 15.47], [0.875, 7.852, 12.001], [5.742, 1.427, 15.086], [2.197, 1.018, 18.995], [5.647, 3.402, 19.092], [8.383, 1.044, 17.278], [0.288, 2.351, 17.059], [2.88, 5.064, 14.82], [3.328, 3.286, 13.485], [2.39, 10.023, 14.514], [4.025, 9.653, 13.402], [9.02, 2.458, 14.613], [9.172, 8.608, 19.024]]}, "structure_after_r2SCAN": {"cell_angstrom": [10.5, 10.5, 30.0], "elements": "O O O O Si O O Si O Si O Si O O O O O Si Si O O Si Si Si O Si O O O Si O O O Si Si O O O Si O Si O O Si O Si O O Si O O O O O Si O O O O O O Si O Si Si O O O Si O O Si O O Hf O O O O O Hf O Hf Hf O O O Hf Hf O Hf Hf O O Hf Hf O O O O O O O O O Hf O O Hf Hf O O O O O O O Hf O O O Hf Hf Hf O Hf Hf O O O Hf O O O Hf O O O Hf O Hf O Hf O O Dy W O O O W Dy O O W W O O O O O O O O O Dy Dy O O O", "tags": "11101010110011101010101001111111010100000111000000000001100111001111000111221212221211212222211111112212122121221211212111211122221221122111212211111111111111111111111111", "positions_angstrom": [[2.503, 5.908, 11.529], [4.695, 4.792, 11.83], [7.149, 2.177, 12.314], [5.884, 2.443, 5.603], [8.441, 1.672, 13.203], [0.564, 1.267, 5.518], [5.772, 3.015, 10.198], [8.22, 1.629, 8.403], [8.855, 6.0, 9.386], [3.824, 5.477, 10.671], [4.979, 0.571, 7.368], [3.121, 4.092, 7.786], [7.721, 8.267, 9.767], [0.484, 9.359, 9.768], [6.585, 6.218, 16.739], [8.508, 2.124, 5.364], [9.108, 9.363, 11.649], [9.2, 8.319, 5.98], [1.507, 8.315, 9.073], [8.0, 7.351, 5.374], [5.45, 0.546, 10.103], [5.835, 0.018, 8.622], [7.877, 8.36, 11.379], [1.862, 1.843, 8.88], [3.276, 1.653, 5.734], [4.38, 7.916, 9.102], [8.265, 2.1, 9.925], [3.366, 4.824, 9.248], [10.39, 5.39, 11.444], [1.063, 6.484, 11.187], [7.847, 4.388, 11.183], [1.083, 6.842, 9.604], [7.012, 6.582, 7.651], [8.876, 5.586, 10.942], [3.934, 6.487, 6.273], [3.018, 8.67, 9.55], [9.583, 1.3, 7.6], [5.411, 6.386, 5.578], [4.66, 1.943, 6.553], [0.157, 7.94, 5.331], [6.974, 6.236, 6.05], [7.949, 0.312, 13.881], [3.259, 1.92, 9.721], [7.237, 2.927, 10.875], [1.915, 0.639, 7.789], [9.534, 1.0, 5.996], [1.792, 3.168, 7.918], [2.84, 7.321, 5.414], [8.152, 7.243, 8.612], [7.395, 0.229, 8.215], [2.162, 9.77, 5.528], [4.149, 7.168, 7.714], [7.429, 4.682, 5.732], [3.195, 5.057, 6.498], [1.643, 8.293, 5.911], [1.682, 2.692, 12.298], [4.74, 6.823, 10.273], [9.048, 9.944, 5.729], [7.467, 2.858, 7.645], [4.43, 1.795, 12.145], [9.65, 1.816, 12.14], [4.623, 1.891, 10.576], [4.41, 3.12, 7.642], [1.981, 0.748, 6.143], [0.681, 1.683, 11.655], [0.707, 1.732, 10.001], [5.536, 8.949, 8.746], [0.962, 0.053, 12.079], [7.337, 3.072, 6.037], [9.196, 7.953, 7.583], [1.437, 8.235, 7.508], [0.194, 9.31, 11.361], [3.197, 2.219, 16.897], [-0.223, 8.288, 20.653], [1.538, 0.163, 23.88], [-0.214, 6.562, 24.304], [6.887, 3.303, 16.695], [1.542, 9.41, 22.296], [6.844, 0.23, 19.754], [5.039, 9.417, 22.293], [8.537, 0.165, 23.878], [5.039, 6.89, 22.493], [8.479, 9.502, 20.18], [5.038, 0.167, 23.877], [8.617, 5.7, 18.615], [-0.477, 0.253, 19.946], [5.038, 1.64, 22.487], [6.743, 1.907, 18.558], [6.79, 8.004, 22.776], [6.789, 4.122, 24.25], [5.038, 5.417, 23.881], [-0.21, 2.75, 22.778], [3.29, 4.121, 24.253], [-0.176, 3.022, 20.628], [6.782, 6.852, 18.843], [-0.007, 1.912, 18.863], [4.519, 6.822, 14.183], [6.833, 5.526, 20.389], [4.605, 4.382, 15.383], [5.064, 8.245, 18.624], [-0.211, 4.12, 24.25], [8.539, 6.885, 22.484], [3.283, 3.054, 20.659], [6.792, 6.564, 24.303], [6.766, 8.236, 20.626], [6.789, 2.754, 22.776], [1.539, 6.883, 22.49], [5.008, 5.756, 18.71], [3.287, 8.002, 22.78], [8.532, 4.313, 20.165], [6.789, 9.372, 24.251], [-0.213, 9.369, 24.247], [6.799, 2.984, 20.567], [1.539, 1.633, 22.489], [4.969, 0.634, 17.838], [3.504, 0.284, 20.198], [3.286, 6.563, 24.308], [5.048, 4.411, 20.216], [8.54, 1.636, 22.489], [-0.264, 5.563, 20.557], [3.268, 5.579, 20.44], [1.528, 4.5, 20.238], [3.288, 2.753, 22.778], [3.265, 6.94, 18.902], [3.292, 8.288, 20.578], [1.576, 9.656, 20.076], [1.538, 5.413, 23.882], [5.038, 4.168, 22.295], [3.288, 1.313, 24.304], [3.29, 9.371, 24.253], [3.25, 1.901, 18.944], [6.788, 1.314, 24.302], [8.536, 9.413, 22.293], [1.434, 5.845, 18.692], [5.082, 9.532, 20.102], [8.54, 4.162, 22.292], [-0.212, 1.311, 24.308], [3.228, 6.531, 16.816], [-0.242, 6.94, 19.093], [1.481, 8.302, 18.683], [8.538, 5.416, 23.876], [8.575, 2.758, 18.76], [-0.21, 7.999, 22.775], [1.541, 4.162, 22.297], [1.824, 7.601, 14.659], [5.575, 0.028, 13.055], [3.002, 6.366, 15.073], [1.578, 3.157, 18.746], [3.233, 9.718, 16.148], [6.534, 8.606, 12.18], [4.046, 0.797, 16.169], [5.968, 6.342, 12.744], [7.022, 5.038, 14.182], [2.83, 1.283, 14.634], [6.301, 4.724, 15.813], [9.127, 0.988, 15.775], [8.214, 6.797, 11.831], [-0.27, -0.296, 15.284], [0.767, 7.904, 11.956], [5.422, 1.044, 15.027], [1.608, 0.633, 18.678], [5.051, 2.996, 18.761], [7.871, 0.616, 17.0], [-0.261, 1.921, 16.8], [2.204, 4.889, 14.473], [3.278, 3.106, 13.66], [2.077, 9.772, 14.204], [3.839, 9.484, 13.164], [8.908, 2.463, 14.55], [8.529, 8.233, 18.66]]}, "notes_on_the_results": {"known_limit": "Where our DFT code holds a lanthanide's 4f shell in the core, it uses pslibrary's PAW files with an added f projector. That projector was set by agreement with VASP, so a repeat in VASP isn't wholly independent. "}, "run_times": ["melt and quench of 2 cells with the learned potential PET-MAD, 64 runs (170 atoms): 2,054 to 5,430 s each on 4 vCPUs (AMD EPYC, Intel Xeon).", "r²SCAN relaxation in our DFT code, 128 runs (170 atoms): 115 to 960 s each on 16 vCPUs (AMD EPYC, Intel Xeon).", "HSE06 single point in our DFT code, 4 runs (170 atoms): 704 to 1,156 s each on 16 vCPUs (AMD EPYC, Intel Xeon)."]}